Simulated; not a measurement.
{"material": "amorphous Sc₀.₈Si₀.₂O₁.₆ on 4H-SiC", "family": "amorphous insulators on GaN and silicon carbide", "design": {"channel": "4H-SiC", "host": "Sc", "guest": "Si", "share": 0.2, "nitrogen": 0}, "what": "one cell of amorphous Sc₀.₈Si₀.₂O₁.₆", "formula": "Sc32O64Si8", "method": "Quenched from the melt with the learned potential PET-MAD, which also gave the vibrations, and relaxed with its cell in r²SCAN (our DFT code). The gap with vibrations is from one snapshot, so its difference from the gap at rest is noisy. A gap is at Γ. It passes over one filled level for every 20 anions, and up to as many empty ones that are spread over fewer than ten atoms. Our DFT code is version 0.2.0, and VASP is version 6.6.1, in our patched build r10. PET-MAD gives forces in two ways, as the gradient of its energy and by a quicker direct prediction, which needn't agree with it. This cell was quenched with the gradient, and the glasses in the method's own check against measurements with the direct forces. The optical permittivity is from r²SCAN in VASP.", "check_against_measurements": {"summary": "Barriers for holes were compared with 18 photoemission values from three groups, mostly of simple oxides on GaN. A change of insulator within one group's values was 0.63 eV off, against 1.03 eV for predicting no change, but among the metal oxides alone it was hardly better than predicting no change. Barriers for electrons failed the same check (1.6 eV off, no better than no change), and oxynitrides, the interface's own dipole and the other properties are unchecked.", "properties": {"barrier for holes": {"bar": "missed, with an error in a change of 0.63 eV, where 0.5 was allowed and predicting no change gives 1.03", "least_change_taken_as_resolved": "0.65 eV"}}, "failed": {"barrier for electrons": "an error in a change of 1.63 eV, against a bar of 0.50 and 1.60 for predicting no change"}}, "known_limit": "Against 12 measured cases on GaN and SiC, ten of this method's conduction edges were within about 0.8 eV, as often high as low. MgO's was about 3 eV too low, and that of an oxide of Al and Ti 1.5 eV too high. So a change in the barrier for electrons between insulators was no better than predicting none.", "caveats": ["By our own rule, a cell is partly crystallised if its cations' strongest Bragg peak is over half a perfect crystal's. Glassy ones have 0.15 to 0.4 of it, and some lie between.", "The hybrid's gaps of these glasses can miss those of real films by about 2 eV either way. Silica's is 9.9 eV against a measured 8.9 (Afanas'ev and Stesmans, 2000), and MgO's barriers on GaN are 2.3 eV for holes and 0.1 for electrons, against a measured 1.2 and 2.8 (Supardan and colleagues, 2019)."], "quench_ps": 14.7, "partly_crystallised": false, "density_g_cm3": 3.535, "optical_permittivity_zz": 3.837, "gap_ev": {"r2scan": 4.508, "hse06": 5.791, "dielectric_dependent_pbe0": 6.674, "dielectric_dependent_pbe0_with_vibrations": 6.433}, "cations": {"Sc": {"anions_around": 6.031, "median_bond_angstrom": 2.102}, "Si": {"anions_around": 4.0, "median_bond_angstrom": 1.63}}, "largest_force_left_ev_angstrom": 0.034, "structure_from_learned_potential": {"lattice_angstrom": [[10.82, 0.0, 0.0], [0.0, 10.82, 0.0], [0.0, 0.0, 10.82]], "sites_fractional": [["O", 0.1574, 0.8608, 0.2178], ["O", 0.1646, 0.4841, 0.8798], ["O", 0.6442, 0.451, 0.4532], ["O", 0.2557, 0.1243, 0.3412], ["O", 0.0248, 0.6819, 0.7268], ["O", 0.4098, 0.9606, 0.2423], ["Si", 0.6472, 0.7907, 0.6218], ["Si", 0.0331, 0.8411, 0.1364], ["Sc", 0.8811, 0.7419, 0.8408], ["O", 0.2703, 0.9531, 0.9817], ["Sc", 0.008, 0.2469, 0.5733], ["O", 0.5137, 0.7874, 0.6884], ["O", 0.6569, 0.9672, 0.8917], ["Sc", 0.1524, 0.3995, 0.0663], ["Sc", 0.9919, 0.489, 0.7801], ["O", 0.302, 0.915, 0.4619], ["Sc", 0.6041, 0.6276, 0.058], ["Si", 0.4891, 0.1573, 0.7532], ["O", 0.5134, 0.5463, 0.9098], ["O", 0.8899, 0.606, 0.4528], ["Sc", 0.7276, 0.3089, 0.348], ["Sc", 0.8474, 0.0391, 0.2162], ["Sc", 0.9794, 0.4575, 0.3512], ["O", 0.6873, 0.9762, 0.1192], ["O", 0.1725, 0.9491, 0.7514], ["O", 0.7538, 0.7586, 0.9927], ["Sc", 0.2251, 0.4369, 0.5049], ["O", 0.9704, 0.9718, 0.0942], ["O", 0.4899, 0.5477, 0.1753], ["O", 0.6192, 0.297, 0.9841], ["Sc", 0.7495, 0.5407, 0.5861], ["O", 0.395, 0.504, 0.424], ["O", 0.6494, 0.1319, 0.414], ["O", 0.8349, 0.4291, 0.2276], ["Si", 0.1324, 0.195, 0.2901], ["O", 0.2918, 0.4169, 0.1891], ["Sc", 0.5894, 0.12, 0.0148], ["O", 0.7817, 0.9334, 0.3674], ["O", 0.9731, 0.345, 0.9951], ["Sc", 0.0189, 0.9561, 0.6386], ["O", 0.9238, 0.9229, 0.8079], ["O", 0.3104, 0.7371, 0.8258], ["O", 0.4206, 0.2434, 0.4755], ["Sc", 0.1339, 0.9531, 0.3848], ["Sc", 0.2702, 0.3612, 0.7794], ["Sc", 0.1725, 0.6631, 0.9223], ["Sc", 0.2864, 0.1449, 0.0211], ["O", 0.6357, 0.1677, 0.7384], ["O", 0.5405, 0.9192, 0.4322], ["O", 0.7375, 0.5013, 0.0081], ["Sc", 0.3458, 0.837, 0.1119], ["O", 0.0594, 0.471, 0.5953], ["Sc", 0.0477, 0.6589, 0.542], ["Sc", 0.5513, 0.5878, 0.3462], ["O", 0.0616, 0.7945, 0.9954], ["O", 0.8775, 0.3311, 0.4605], ["O", 0.025, 0.8403, 0.4901], ["O", 0.4475, 0.3008, 0.7359], ["O", 0.0177, 0.0957, 0.3049], ["O", 0.3103, 0.3165, 0.9635], ["O", 0.2676, 0.6697, 0.0853], ["O", 0.5549, 0.3163, 0.2593], ["Sc", 0.3468, 0.9187, 0.7974], ["Sc", 0.4412, 0.6228, 0.7549], ["O", 0.0526, 0.5164, 0.176], ["O", 0.4413, 0.1683, 0.1212], ["O", 0.1525, 0.2219, 0.1447], ["Si", 0.9829, 0.2338, 0.8935], ["O", 0.1519, 0.5798, 0.402], ["Sc", 0.6456, 0.4311, 0.8414], ["Si", 0.4122, 0.8777, 0.3674], ["O", 0.9013, 0.1036, 0.6378], ["Si", 0.661, 0.8756, 0.0102], ["O", 0.4429, 0.0999, 0.8879], ["O", 0.1102, 0.0766, 0.5322], ["O", 0.4135, 0.0571, 0.6681], ["O", 0.4088, 0.7357, 0.3165], ["Sc", 0.7955, 0.3284, 0.067], ["O", 0.3296, 0.498, 0.6617], ["O", 0.7551, 0.7214, 0.7009], ["Sc", 0.4681, 0.1642, 0.3134], ["O", 0.9551, 0.5987, 0.9361], ["Sc", 0.7789, 0.0571, 0.7662], ["O", 0.5827, 0.5142, 0.677], ["O", 0.8085, 0.4647, 0.7448], ["O", 0.1115, 0.3166, 0.3799], ["O", 0.6998, 0.6587, 0.2359], ["O", 0.2118, 0.2768, 0.6202], ["Sc", 0.4862, 0.4005, 0.5554], ["Sc", 0.4541, 0.3721, 0.108], ["Sc", 0.8061, 0.7433, 0.3532], ["Sc", 0.0782, 0.9658, 0.9135], ["O", 0.6983, 0.9366, 0.5966], ["Sc", 0.2827, 0.5832, 0.2575], ["O", 0.6577, 0.7089, 0.491], ["O", 0.525, 0.8091, 0.0349], ["O", 0.0103, 0.2983, 0.7616], ["O", 0.9332, 0.7548, 0.208], ["Si", 0.6707, 0.9902, 0.453], ["Sc", 0.8871, 0.5863, 0.1072], ["O", 0.7726, 0.1968, 0.1903], ["Sc", 0.291, 0.1255, 0.5414], ["O", 0.8487, 0.1688, 0.9084], ["O", 0.1049, 0.1487, 0.9179]]}, "structure_after_r2scan": {"lattice_angstrom": [[10.633, -0.108, 0.028], [-0.108, 11.137, -0.104], [0.028, -0.104, 10.662]], "sites_fractional": [["O", 0.1559, 0.8734, 0.2064], ["O", 0.1651, 0.4804, 0.8837], ["O", 0.6512, 0.4542, 0.4551], ["O", 0.2575, 0.1232, 0.3414], ["O", 0.0271, 0.6756, 0.7287], ["O", 0.4093, 0.9521, 0.2422], ["Si", 0.6488, 0.7927, 0.6223], ["Si", 0.0285, 0.8445, 0.1277], ["Sc", 0.8866, 0.7418, 0.8456], ["O", 0.2725, 0.9591, 0.9716], ["Sc", 0.0044, 0.2394, 0.5728], ["O", 0.5117, 0.79, 0.6878], ["O", 0.6472, 0.9661, 0.8891], ["Sc", 0.1518, 0.3943, 0.0688], ["Sc", 0.9915, 0.4871, 0.7798], ["O", 0.297, 0.91, 0.4608], ["Sc", 0.6043, 0.6327, 0.0609], ["Si", 0.4935, 0.162, 0.7528], ["O", 0.5094, 0.5523, 0.9112], ["O", 0.8931, 0.6054, 0.4529], ["Sc", 0.7268, 0.3074, 0.3497], ["Sc", 0.8412, 0.0446, 0.2149], ["Sc", 0.9806, 0.4528, 0.3596], ["O", 0.6817, 0.9764, 0.1187], ["O", 0.1706, 0.9443, 0.7419], ["O", 0.7498, 0.7654, 0.9893], ["Sc", 0.2267, 0.4373, 0.5067], ["O", 0.9608, 0.9685, 0.091], ["O", 0.4929, 0.5457, 0.1803], ["O", 0.6162, 0.3027, 0.9839], ["Sc", 0.7506, 0.5505, 0.591], ["O", 0.4005, 0.5024, 0.4278], ["O", 0.656, 0.1239, 0.4104], ["O", 0.8306, 0.4239, 0.2339], ["Si", 0.1343, 0.1937, 0.2898], ["O", 0.2913, 0.4195, 0.1917], ["Sc", 0.5997, 0.125, 0.0183], ["O", 0.7856, 0.9312, 0.3639], ["O", 0.9708, 0.3395, 0.9965], ["Sc", 0.013, 0.9538, 0.6314], ["O", 0.921, 0.9195, 0.8024], ["O", 0.3059, 0.7383, 0.8263], ["O", 0.4253, 0.2424, 0.4793], ["Sc", 0.1343, 0.9552, 0.3796], ["Sc", 0.2763, 0.3625, 0.7839], ["Sc", 0.1675, 0.658, 0.9257], ["Sc", 0.2918, 0.1463, 0.015], ["O", 0.6412, 0.1639, 0.7294], ["O", 0.5405, 0.918, 0.4364], ["O", 0.7353, 0.5053, 0.0121], ["Sc", 0.3383, 0.8429, 0.1042], ["O", 0.0567, 0.4734, 0.5915], ["Sc", 0.0544, 0.6596, 0.5412], ["Sc", 0.5584, 0.59, 0.352], ["O", 0.0607, 0.801, 0.9837], ["O", 0.879, 0.3233, 0.4612], ["O", 0.019, 0.8357, 0.4815], ["O", 0.4581, 0.304, 0.7378], ["O", 0.015, 0.0986, 0.3035], ["O", 0.3136, 0.3167, 0.9663], ["O", 0.2628, 0.6747, 0.0901], ["O", 0.5519, 0.3133, 0.2678], ["Sc", 0.346, 0.9137, 0.788], ["Sc", 0.4396, 0.6267, 0.7557], ["O", 0.051, 0.5092, 0.181], ["O", 0.4432, 0.1658, 0.1245], ["O", 0.1567, 0.22, 0.1433], ["Si", 0.9771, 0.231, 0.8909], ["O", 0.1581, 0.5771, 0.4039], ["Sc", 0.6387, 0.4372, 0.8442], ["Si", 0.4121, 0.8728, 0.3684], ["O", 0.9001, 0.0988, 0.636], ["Si", 0.6542, 0.8772, 0.0073], ["O", 0.4502, 0.1126, 0.8908], ["O", 0.1086, 0.0743, 0.5298], ["O", 0.4097, 0.0636, 0.6701], ["O", 0.4137, 0.7321, 0.3254], ["Sc", 0.7907, 0.3339, 0.0682], ["O", 0.3306, 0.4948, 0.666], ["O", 0.7554, 0.7251, 0.7028], ["Sc", 0.4686, 0.1583, 0.3158], ["O", 0.9601, 0.5998, 0.9431], ["Sc", 0.7754, 0.0509, 0.7655], ["O", 0.581, 0.5218, 0.6775], ["O", 0.8051, 0.4736, 0.7489], ["O", 0.1154, 0.3135, 0.3806], ["O", 0.711, 0.6563, 0.2377], ["O", 0.2089, 0.2786, 0.6243], ["Sc", 0.4911, 0.4015, 0.5544], ["Sc", 0.4565, 0.3695, 0.1163], ["Sc", 0.8193, 0.7467, 0.3576], ["Sc", 0.0777, 0.9696, 0.9063], ["O", 0.704, 0.9336, 0.5967], ["Sc", 0.2893, 0.5844, 0.2567], ["O", 0.6605, 0.7116, 0.4901], ["O", 0.5196, 0.806, 0.034], ["O", 0.9953, 0.2997, 0.7597], ["O", 0.9398, 0.751, 0.2028], ["Si", 0.6742, 0.9871, 0.4522], ["Sc", 0.8881, 0.5818, 0.1168], ["O", 0.7604, 0.1956, 0.1786], ["Sc", 0.2887, 0.1317, 0.5456], ["O", 0.8433, 0.1613, 0.9108], ["O", 0.102, 0.1498, 0.9077]]}, "run_times": ["r²SCAN and HSE06 on the channel's crystal in our DFT code (8 atoms): 8 s on 16 vCPUs (Intel Xeon).", "melt and quench of the insulator on the channel with PET-MAD, 10 runs (284 atoms): 1,145 to 1,825 s each on 16 vCPUs (AMD EPYC, Intel Xeon).", "r²SCAN relaxation of the stack in our DFT code, 10 runs (380 atoms): 233 to 642 s each on 16 vCPUs (Intel Xeon).", "melt, quench and vibrations of the glass with PET-MAD, on its energy's gradient, 6 runs (104 atoms): 3,682 to 3,884 s each on 4 vCPUs (AMD EPYC).", "r²SCAN relaxation of the glass in our DFT code, 6 runs (104 atoms): 75 to 709 s each on 16 vCPUs (AMD EPYC, Intel Xeon).", "levels of the glass in our DFT code, once with HSE06 and twice with dielectric-dependent PBE0, 6 runs (104 atoms): 273 to 577 s each on 16 vCPUs (AMD EPYC, Intel Xeon)."]}